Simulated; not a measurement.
{"formula": "BaSrZrS4", "space_group": "I4mm", "property": "infrared spectrum", "method": {"name": "r²SCAN+rVV10, from the harmonic vibrations at Γ and the Born charges, with the response to a field in r²SCAN", "program": "dft", "known_error": "In our tests of r²SCAN on 200 measured infrared and Raman lines of 41 crystals, half of the frequencies were within 1.6% and nine in ten within 7%, soft ones worst, but no intensity was compared with a measurement."}, "notes": ["By symmetry, the optical modes are B1, seen in Raman spectra alone; and 5A1 + 6E, seen in both Raman and infrared spectra.", "Only a few kinds of bond are examined in naming a mode's motion, so it may also stretch others.", "The lines are at their harmonic, transverse frequencies, and a negative one is imaginary. Stability away from Γ wasn't calculated. Intensities are areas, averaged over directions and for a mole of the formula as it's written. A relative one has the largest as 100, and is null where symmetry forbids the line. Brackets give the direction of the field that is absorbed. Only the main shares of the kinetic energy are given."], "caution": "The crystal's structure or ground state is in some doubt; see the notes after the results.", "values": {"infrared_active_lines": 11, "strongest_line_cm-1": null, "as_calculated_for_the_unstable_structure": {"strongest_line_cm-1": 383, "its_intensity_km_per_mol": 2282, "total_intensity_km_per_mol": 6331, "highest_polar_longitudinal_frequency_cm-1": 455, "lines": [{"frequency_cm-1": -36, "symmetry": "E (⊥ c)", "relative_intensity": 23, "raman_active": true, "kinetic_energy": "S 55%, Sr 43%"}, {"frequency_cm-1": 58, "symmetry": "E (⊥ c)", "relative_intensity": 2, "raman_active": true, "kinetic_energy": "Ba 54%, Sr 24%, S 20%"}, {"frequency_cm-1": 90, "symmetry": "E (⊥ c)", "relative_intensity": 24, "raman_active": true, "kinetic_energy": "Zr 63%, S 23%"}, {"frequency_cm-1": 109, "symmetry": "E (⊥ c)", "relative_intensity": 51, "raman_active": true, "kinetic_energy": "S 87%"}, {"frequency_cm-1": 129, "symmetry": "A1 (∥ c)", "relative_intensity": 0, "raman_active": true, "kinetic_energy": "Sr 62%, Ba 38%"}, {"frequency_cm-1": 131, "symmetry": "E (⊥ c)", "relative_intensity": 4, "raman_active": true, "kinetic_energy": "S 97%"}, {"frequency_cm-1": 133, "symmetry": "A1 (∥ c)", "relative_intensity": 5, "raman_active": true, "kinetic_energy": "Zr 31%, Ba 30%, S 22%"}, {"frequency_cm-1": 136, "symmetry": "B1", "relative_intensity": null, "raman_active": true, "kinetic_energy": "S 100%"}, {"frequency_cm-1": 161, "symmetry": "A1 (∥ c)", "relative_intensity": 29, "raman_active": true, "kinetic_energy": "S 55%, Zr 44%"}, {"frequency_cm-1": 272, "symmetry": "A1 (∥ c)", "relative_intensity": 34, "raman_active": true, "kinetic_energy": "S 95%", "motion": "stretches Zr–S"}, {"frequency_cm-1": 333, "symmetry": "A1 (∥ c)", "relative_intensity": 5, "raman_active": true, "kinetic_energy": "S 99%", "motion": "stretches Zr–S"}, {"frequency_cm-1": 383, "symmetry": "E (⊥ c)", "relative_intensity": 100, "raman_active": true, "kinetic_energy": "S 90%", "motion": "stretches Zr–S"}]}}, "structure": {"cell": {"a": 4.936, "c": 15.425}, "sites": [["Ba", "2a", 0, 0, 0], ["Sr", "2a", 0, 0, 0.2826], ["Zr", "2a", 0, 0, 0.6416], ["S", "2a", 0, 0, 0.4734], ["S", "2a", 0, 0, 0.8065], ["S", "4b", 0, 0.5, 0.1445]], "relaxed_in": "r²SCAN+rVV10", "starting_structure": "a calculated one from the Alexandria database"}, "ground_state": {"method": "r²SCAN+rVV10", "program": "dft", "energy_above_hull_meV_per_atom": 84, "magnetic_order": "none"}, "notes_on_the_results": {"notes": ["No line or strength counts as a value, since the structure is unstable.", "The Born charges, as means over directions and each element's atoms, are 2.68 for Ba, 2.64 for Sr, 6.99 for Zr and −3.08 for S. A line's dipole needn't follow from the mean Born charges, since their principal values run from −6.02 to −1.51 for S.", "An imaginary frequency means that in r²SCAN+rVV10 the crystal would distort along that vibration. Moving the atoms along the vibration at 36i cm⁻¹ would lower the space group to Cm, or further, depending on how its components are combined.", "The remaining notes are on the crystal's structure and ground state.", "At its size, the gap in r²SCAN+rVV10 is typically 20 to 40% too narrow, by our tests, and can be under half the real one."]}, "run_times": {"this_property": ["r²SCAN+rVV10 finite-difference Γ-point phonons with their ground state, 2 runs (7 atoms): 60 s (512 k-points) and 2.4 min (147 k-points) on 16 vCPUs.", "r²SCAN DFPT permittivity and Born charges with their ground state (7 atoms, 147 k-points, 1,176-point k-mesh for the density and further k-points of its own for the field's response): 23 s on 16 vCPUs (AMD EPYC).", "Together these used 60 vCPU-minutes."]}}